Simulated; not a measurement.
{"formula": "Ca2CuTeO6", "space_group": "P2_1/c", "property": "effective masses", "method": {"name": "r²SCAN without spin–orbit coupling or phonons, as the bare bands' conductivity masses, averaged over each edge's carriers at 300 K", "program": "The DFT code and BoltzTraP2 26.3.1"}, "notes": ["A carrier's mass is the harmonic mean over directions.", "The distance to the next band is the least at one k-point, among the states within 0.1 eV of the edge.", "The moments are held in their order, which a real crystal may have lost at 300 K. Another order, even of nearly the same energy, can halve or double a heavy mass.", "Values are capped at 50 mₑ. A heavier mass is only rough, and the interpolation's noise can make it far too light.", "The remaining notes are on the crystal's structure and ground state.", "r²SCAN can choose the wrong magnetic order, or give one to a crystal that really has none."], "caution": "Some of these results are doubtful; see the notes after them.", "values": {"electron_mass_mₑ": 6.6, "electron_masses_by_direction_mₑ": {"at 18° from c": 3.4, "along b": 11, "at 18° from the normal to the bc plane": 14}, "electron_density_of_states_mass_mₑ": 7.1, "effective_density_of_conduction_states_at_300_K_per_cm3": 4.8e+20, "distance_to_the_next_conduction_band_of_its_spin_eV": 0.12, "hole_mass_mₑ": 3.1, "hole_masses_by_direction_mₑ": {"along b": 1.7, "along a": 2.5, "normal to the ab plane": "over 50"}, "hole_density_of_states_mass_mₑ": 5.7, "effective_density_of_valence_states_at_300_K_per_cm3": 3.4e+20, "distance_to_the_next_valence_band_of_its_spin_eV": 0.0}, "structure": {"cell": {"a": 5.521, "b": 5.72, "c": 9.259, "beta": 126.5}, "sites": [["Ca", "4e", 0.2589, 0.0582, 0.7498], ["Cu", "2a", 0, 0, 0], ["Te", "2d", 0.5, 0, 0.5], ["O", "4e", 0.1538, 0.0345, 0.2488], ["O", "4e", 0.2597, 0.6818, 0.0456], ["O", "4e", 0.3705, 0.2181, 0.0495]], "relaxed_in": "r²SCAN", "starting_structure": "a calculated one from the Alexandria database"}, "ground_state": {"method": "r²SCAN", "program": "dft", "energy_above_hull_meV_per_atom": 31, "magnetic_order": "antiferromagnetic"}, "notes_on_the_results": {"notes": ["Holes: 1.74 mₑ along b, 2.52 along a and 160 normal to the ab plane, with a harmonic mean of 3.07. Their density-of-states mass, with all bands and valleys, is 5.66 mₑ. At the edge's own wavevector, the next band of its spin lies 0.03 eV lower. Among the states within 0.1 eV of the edge, that vertical distance falls to zero.", "The gap of these bands, 0.81 eV, is well under HSE06's, 3.15, but HSE06 can overstate the gaps of such compounds, so either may be the nearer.", "The magnetic cell is twice as large as the crystal's primitive cell. That folds the bands, so the next band can be the same one, brought from another wavevector.", "The remaining notes are on the crystal's structure and ground state.", "Without a U, the gap in r²SCAN of a compound with moments on an open d shell can be several times too narrow."], "on_the_method": {"known_error": "We have no test on magnets or on bands as narrow as its electrons' and holes', whose masses depend strongly on the functional, and whose real carriers often hop as small polarons."}}, "run_times": {"this_property": ["r²SCAN single point with band energies, 7 runs (40 atoms, 96 k-points, spin-polarised): from 1.8 min (bands at 37 k-points) to 6.2 min (bands at 260 k-points) on 16 vCPUs (AMD EPYC), summing to 31 min.", "BoltzTraP2, band interpolation and Boltzmann transport (40 atoms, 12 bands, 440 irreducible k-points): 5 s on 4 vCPUs (Intel Xeon).", "Together these used 8.2 vCPU-hours."]}}